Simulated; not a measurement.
{"title": "First ligand exchange, on α-cristobalite SiO₂(101) with 4.9 single silanols per nm²: MoOCl₄ binds at O–H and loses Cl as HCl", "sort": "first ligand exchange", "process": "Steps of this sort occur in a precursor's half-cycle of atomic layer deposition. These molecules and this surface are one of many combinations that were calculated for comparison, and need not be a working process.", "equation": "O–H* + MoOCl₄ → O–MoOCl₃* + HCl", "notation": "A star marks what is bound to the surface.", "surface": "α-cristobalite SiO₂(101) with 4.9 single silanols per nm²", "molecules": ["MoOCl₄, tetrachlorooxomolybdenum", "HCl, hydrogen chloride"], "series": [{"series": "on several surfaces: MoOCl₄ binds at X–H and loses Cl as HCl", "what_changes": "the surface", "here": "α-cristobalite SiO₂(101) with 4.9 single silanols per nm²"}, {"series": "on α-cristobalite SiO₂(101) with 4.9 single silanols per nm²: MOCl₄ binds at O–H and loses Cl as HCl", "what_changes": "the central atom M", "here": "Mo"}, {"series": "on α-cristobalite SiO₂(101) with 4.9 single silanols per nm²: a precursor of Mo binds at O–H and loses Cl as HCl", "what_changes": "the rest of the precursor", "here": "MoOCl₄"}], "method": {"slab": "The slab was cut from the bulk crystal, with two sheets of tetrahedra. Its lowest layers are held at the bulk's places, and their cut bonds are capped with H. Its top was annealed with the learned potential PET-MAD-S 1.6, and r²SCAN+rVV10 then chose among several forms. The cell has r²SCAN+rVV10's own lattice constants. For this record DFT relaxed all but the 40 held atoms of the slab's 112 (Si₃₂H₁₆O₆₄), in a periodic cell of 12.86 by 12.86 Å at 99° (1.63 nm²) that is 25 Å high.", "dft": "Plane-wave PAW DFT in our DFT code, with a cutoff of 540 eV (around which the plane waves fade out), the Γ point alone, Gaussian smearing of 0.01 eV and a dipole correction. Each gas is one molecule in a box, at the same cutoff. Structures were converged on r²SCAN+rVV10's own forces, to 0.03 eV/Å unless a doubt says otherwise, by our optimiser, in which a learned potential only chooses the next point. Each energy is then a single point with a search for lower electronic states, magnetic ones included. The values in HSE06-D3(BJ), rev-vdW-DF2, RPBE and ωB97M-V are such single points on r²SCAN+rVV10's structures, and not those methods' own minima or saddles. RPBE has no dispersion term, so can put a state that dispersion binds, as it does a large adsorbed molecule, far too high.", "search": "Paths were searched with the potential PET-MAD (PET-MAD-S 1.6, learned from r²SCAN without spin), with D3(BJ) added. From 16 choices of reacting atoms it relaxed 251 poses with the bonds half made, tried to climb from 41 of them to saddles, and drove the bonds from 20 other starts, and found 46 paths, repeats included. The choices were of these sorts: at an OH bonded to one Si, with that group's own hydrogen; at an OH bonded to one Si, with the proton of a neighbour, an OH bonded to one Si; at an OH bonded to one Si, with that group's own hydrogen, from a start that also touches an OH bonded to one Si. A second learned potential made 170 further searches for saddles and relaxed 200 poses of the adsorbed gas. 8 of the lowest paths were then tried in DFT. The record gives one that runs downhill from the gas if there is one, and otherwise the lowest, preferring those without side reactions. Each saddle has a negative curvature in DFT, and was followed down on both sides. A lower path, or another reaction altogether, may exist. Any barrier between the gas and the path's start wasn't searched for in DFT.", "clusters": "A value “on a cluster” is the slab's in ωB97M-V, plus the named method's less ωB97M-V's on H4Cl4MoO2Si, which is cut from each structure around the reacting atoms, with H on its 3 cut bonds. A gas is its own cluster. Those runs are our DFT code's, all-electron and scalar-relativistic, with the functionals in x2c-TZVPPall with added diffuse functions, and with no counterpoise correction. CCSD(T) is on restricted Hartree–Fock orbitals, with a frozen core and frozen natural orbitals, in x2c-TZVPPall, and MP2 adds the step to x2c-QZVPPall with diffuse functions, without extrapolating. Whatever the cluster leaves out, such as most of a molecule's binding by dispersion, stays the hybrid's. As a test of the cut, the change from r²SCAN+rVV10 to ωB97M-V in the barrier differs by 0.01 eV between cluster and slab, or 1% of that value.", "zero_point_terms": "They are harmonic, from the vibrations of 9 atoms at and around the reacting bonds, with all the others held. Each is for r²SCAN+rVV10's own states, and needn't suit a method whose value is between others.", "warnings": "The optimiser's points go through the program's interface for dynamics, which can warn of a trajectory's energy whenever the search jumps to an unrelated structure. A real change of electronic state at a given structure shows against its single point, and is then listed as a doubt."}, "known_errors": ["This sort of step missed our check against measurements. Against 4 measured apparent activation energies, of silanes with silica's OH and of water with Al–CH₃, with zero-point terms added, r²SCAN+rVV10 was off by 0.27 eV on average (31% of their mean size), and too low in 2. On the same structures the error was 0.26 eV (30%) in HSE06-D3(BJ), 0.28 eV (33%) in rev-vdW-DF2, 0.48 eV (56%) in RPBE. Of 5 differences over 0.3 eV between those cases, r²SCAN+rVV10 had the right sign in 3, and was off by 0.45 eV (55%) on average. One reference was measured in supercritical CO₂, and one is our slope through two measured rates. No barrier of a metal precursor, or on a nitride, was checked. As a rough test of energies, one molecule's ligand exchanges in r²SCAN+rVV10 released this share of a whole cycle's measured heat, which includes the film's condensation: 72% for Al₂O₃.", "In 97 random steps of this kind, searched with one potential, a second search with twice the tries found a path more than 0.1 eV lower, or one with no barrier, in 16, where barriers averaged 0.9 eV. Three slower ones hadn't ended, and neither search can find a mechanism that wasn't among its routes.", "On our structures, mostly of non-metals, VASP's single points repeated 133 of r²SCAN+rVV10's barriers to 0.008 eV on average (1% of their mean size), and 159 reaction energies to 0.012 eV (1%). A finer k-mesh moved such values by under 0.01 eV on average (under 1%), and by 0.17 eV at most.", "Energies are electronic ones, extrapolated to no smearing, with no zero-point, thermal or entropy terms and no spin–orbit coupling. They hold for this slab and coverage, and the slab's size wasn't varied for this case."], "reacting_bonds": {"site_and_mechanism": "at an OH bonded to one Si, with that group's own hydrogen", "bonds_to_form": ["H102–Cl115", "Mo113–O98"], "bonds_to_break": ["O98–H102"], "bonds_free_to_break_or_stay": ["Mo113–Cl115"]}, "outcome": "One saddle was found on the path. The path's largest rise is from the adsorbed complex to the products apart.", "values": [{"quantity": "barrier", "definition": "The energy of the saddle less that of the adsorbed complex. The path itself starts 0.30 eV above the latter, and no barrier between those two was calculated.", "eV": {"r²SCAN+rVV10": 0.6, "CCSD(T) on a cluster": 0.75, "HSE06-D3(BJ)": 0.59, "rev-vdW-DF2": 0.55, "RPBE": 0.54, "ωB97M-V": 0.75}, "agreement": "The slab's 4 methods with dispersion span 0.20 eV, or 33% of r²SCAN+rVV10's value.", "zero_point_term_to_add_eV": {"r²SCAN+rVV10": -0.15}}, {"quantity": "saddle's energy from the gas", "definition": "The energy of the saddle less that of the reactants apart. It's negative where the saddle lies below the gas's level.", "eV": {"r²SCAN+rVV10": -0.33, "CCSD(T) on a cluster": null, "HSE06-D3(BJ)": -0.41, "rev-vdW-DF2": -0.21, "RPBE": 0.83, "ωB97M-V": -0.22}, "agreement": "The slab's 4 methods with dispersion agree on the sign, and span 0.20 eV, or 61% of r²SCAN+rVV10's value. RPBE, without dispersion, has the opposite sign to r²SCAN+rVV10.", "zero_point_term_to_add_eV": {"r²SCAN+rVV10": -0.12}}, {"quantity": "reverse barrier", "definition": "The energy of the saddle less that of the path's end.", "eV": {"r²SCAN+rVV10": 0.46, "CCSD(T) on a cluster": 0.57, "HSE06-D3(BJ)": 0.49, "rev-vdW-DF2": 0.42, "RPBE": 0.52, "ωB97M-V": 0.58}, "agreement": "The slab's 4 methods with dispersion span 0.16 eV, or 35% of r²SCAN+rVV10's value.", "zero_point_term_to_add_eV": {"r²SCAN+rVV10": -0.06}}, {"quantity": "largest rise", "definition": "Each method's own largest rise from one state to a later one, between the reactants and the products, among the states that it calculated. In r²SCAN+rVV10 it's from the adsorbed complex to the products apart.", "eV": {"r²SCAN+rVV10": 0.86, "CCSD(T) on a cluster": 0.79, "HSE06-D3(BJ)": 0.75, "rev-vdW-DF2": 0.77, "RPBE": 0.83, "ωB97M-V": 0.8}, "agreement": "The slab's 4 methods with dispersion span 0.11 eV, or 13% of r²SCAN+rVV10's value.", "zero_point_term_to_add_eV": {"r²SCAN+rVV10": -0.16}}, {"quantity": "adsorption energy", "definition": "The energy of the adsorbed complex less that of the reactants apart. It's negative where the gas binds, before it reacts. Only places near the reacting sites were searched.", "eV": {"r²SCAN+rVV10": -0.94, "CCSD(T) on a cluster": null, "HSE06-D3(BJ)": -1.0, "rev-vdW-DF2": -0.76, "RPBE": 0.29, "ωB97M-V": -0.97}, "agreement": "The slab's 4 methods with dispersion agree on the sign, and span 0.24 eV, or 26% of r²SCAN+rVV10's value. RPBE, without dispersion, has the opposite sign to r²SCAN+rVV10.", "zero_point_term_to_add_eV": {"r²SCAN+rVV10": 0.03}}, {"quantity": "reaction energy", "definition": "The energy of the products apart less that of the reactants apart. It's negative where the step releases energy. The surface after was relaxed from this path's end, and may not be in its lowest form.", "eV": {"r²SCAN+rVV10": -0.07, "CCSD(T) on a cluster": null, "HSE06-D3(BJ)": -0.24, "rev-vdW-DF2": 0.01, "RPBE": 0.43, "ωB97M-V": -0.17}, "agreement": "The slab's 4 methods with dispersion lie on both sides of zero, and span 0.25 eV. RPBE, without dispersion, has the opposite sign to r²SCAN+rVV10.", "zero_point_term_to_add_eV": {"r²SCAN+rVV10": -0.13}}, {"quantity": "reaction energy to the lowest product found", "definition": "The same equation's energy, to the lowest product of a separate search over sites and conformers, which a learned potential proposed and DFT relaxed. No path to that product was calculated. This case's series take this value. Its route or site, before it relaxed: at an OH bonded to one Si, with that group's own hydrogen, from a start that also touches an OH bonded to one Si. In it O98 is bonded to H102 and Si74; O106 is bonded to Si82 and Mo113; Mo113 is bonded to O114, O106, Cl117, Cl118 and Cl116.", "eV": {"r²SCAN+rVV10": -0.33, "HSE06-D3(BJ)": -0.47, "rev-vdW-DF2": -0.22, "RPBE": 0.29, "ωB97M-V": -0.44}, "agreement": "The slab's 4 methods with dispersion agree on the sign, and span 0.25 eV, or 76% of r²SCAN+rVV10's value. RPBE, without dispersion, has the opposite sign to r²SCAN+rVV10."}, {"quantity": "reaction energy before anything leaves", "definition": "The energy of the path's end less that of the reactants apart.", "eV": {"r²SCAN+rVV10": -0.79, "CCSD(T) on a cluster": null, "HSE06-D3(BJ)": -0.9, "rev-vdW-DF2": -0.63, "RPBE": 0.31, "ωB97M-V": -0.8}, "agreement": "The slab's 4 methods with dispersion agree on the sign, and span 0.27 eV, or 34% of r²SCAN+rVV10's value. RPBE, without dispersion, has the opposite sign to r²SCAN+rVV10.", "zero_point_term_to_add_eV": {"r²SCAN+rVV10": -0.06}}, {"quantity": "desorption energy of what leaves", "definition": "The energy of the products apart less that of the path's end. It includes the surface's relaxation afterwards, and no barrier to it was searched for.", "eV": {"r²SCAN+rVV10": 0.72, "CCSD(T) on a cluster": 0.61, "HSE06-D3(BJ)": 0.66, "rev-vdW-DF2": 0.64, "RPBE": 0.12, "ωB97M-V": 0.62}, "agreement": "The slab's 4 methods with dispersion agree on the sign, and span 0.10 eV, or 14% of r²SCAN+rVV10's value. RPBE, without dispersion, has the same sign as r²SCAN+rVV10.", "zero_point_term_to_add_eV": {"r²SCAN+rVV10": -0.06}}], "rate_constants": {"about": "log₁₀ of rates in s⁻¹ over one saddle at one site, by harmonic transition-state theory. Each takes its method's energies, and r²SCAN+rVV10's quantum vibrations of the atoms that the zero-point terms cover, with those under 50 cm⁻¹ raised to that. The spread is that of the methods with dispersion. It isn't the whole error, since tunnelling, other paths, anharmonic motion and the other atoms' entropy are left out. None is given where a barrier is too low for the theory, or from a molecule that the method binds by under 3kT. They haven't been checked against measurements, and aren't rates of growth or etching.", "tables": [{"of": "From the gas over the saddle. It's for a free site and an ideal gas at 1 Torr, and holds while adsorbed molecules mostly desorb again. None is given where they would mostly fill the site. The products lie above this saddle, so the whole step can be far slower.", "rates": [{"celsius": 100, "log10_per_second": {"r²SCAN+rVV10": null, "HSE06-D3(BJ)": null, "rev-vdW-DF2": 4.2, "RPBE": -9.8, "ωB97M-V": 4.4}}, {"celsius": 200, "log10_per_second": {"r²SCAN+rVV10": null, "HSE06-D3(BJ)": null, "rev-vdW-DF2": 3.4, "RPBE": -7.6, "ωB97M-V": 3.5}}, {"celsius": 300, "log10_per_second": {"r²SCAN+rVV10": 4.0, "HSE06-D3(BJ)": null, "rev-vdW-DF2": 2.9, "RPBE": -6.2, "ωB97M-V": 3.0}}, {"celsius": 400, "log10_per_second": {"r²SCAN+rVV10": 3.6, "HSE06-D3(BJ)": 4.2, "rev-vdW-DF2": 2.6, "RPBE": -5.1, "ωB97M-V": 2.7}, "spread_in_decades": 1.6}]}, {"of": "From the adsorbed complex over the saddle. The molecule can desorb instead, so this doesn't rank gases by how readily they react. The products lie above this saddle, so the whole step can be far slower.", "rates": [{"celsius": 100, "log10_per_second": {"r²SCAN+rVV10": 6.7, "CCSD(T) on a cluster": null, "HSE06-D3(BJ)": 7.0, "rev-vdW-DF2": 7.4, "RPBE": null, "ωB97M-V": 4.7}}, {"celsius": 200, "log10_per_second": {"r²SCAN+rVV10": 8.1, "CCSD(T) on a cluster": null, "HSE06-D3(BJ)": 8.2, "rev-vdW-DF2": 8.6, "RPBE": null, "ωB97M-V": 6.5}}, {"celsius": 300, "log10_per_second": {"r²SCAN+rVV10": 8.9, "CCSD(T) on a cluster": null, "HSE06-D3(BJ)": 9.1, "rev-vdW-DF2": 9.4, "RPBE": null, "ωB97M-V": 7.6}}, {"celsius": 400, "log10_per_second": {"r²SCAN+rVV10": 9.6, "CCSD(T) on a cluster": null, "HSE06-D3(BJ)": 9.7, "rev-vdW-DF2": 9.9, "RPBE": null, "ωB97M-V": 8.4}}]}, {"of": "Backwards from the path's end over the saddle. The molecule can desorb instead, so this doesn't rank gases by how readily they react.", "rates": [{"celsius": 100, "log10_per_second": {"r²SCAN+rVV10": 7.2, "CCSD(T) on a cluster": 5.7, "HSE06-D3(BJ)": 6.8, "rev-vdW-DF2": 7.7, "RPBE": null, "ωB97M-V": 5.6}, "spread_in_decades": 2.1}, {"celsius": 200, "log10_per_second": {"r²SCAN+rVV10": 8.4, "CCSD(T) on a cluster": 7.2, "HSE06-D3(BJ)": 8.0, "rev-vdW-DF2": 8.8, "RPBE": null, "ωB97M-V": 7.1}, "spread_in_decades": 1.7}, {"celsius": 300, "log10_per_second": {"r²SCAN+rVV10": 9.2, "CCSD(T) on a cluster": 8.2, "HSE06-D3(BJ)": 8.9, "rev-vdW-DF2": 9.5, "RPBE": null, "ωB97M-V": 8.1}, "spread_in_decades": 1.4}, {"celsius": 400, "log10_per_second": {"r²SCAN+rVV10": 9.7, "CCSD(T) on a cluster": 8.9, "HSE06-D3(BJ)": 9.5, "rev-vdW-DF2": 10.0, "RPBE": null, "ωB97M-V": 8.8}, "spread_in_decades": 1.2}]}]}, "notes": ["CCSD(T) on a cluster gave no energy for the arriving gas. Its T₁ diagnostic of 0.026 is too large for one reference to be trusted."], "states": {"about": "All of these are r²SCAN+rVV10's, unless a key names another method. An atom's number is its place in the cell, and a bonded neighbour is any atom within about 1.3 times the sum of the covalent radii, which at a saddle can be a mere contact. Energies count from the surface before the step, with any arriving gas far away. An imaginary wavenumber is from DFT's curvature along a direction that the optimiser's model gave, so its size is a lower limit. Stiff vibrations are the harmonic ones above 1300 cm⁻¹, of the atoms around the reacting bonds alone. A slab's gap and edges are those of the whole thin slab at its k-points, surface states and underside included, so they aren't the material's own. Where a molecule has no bound empty level, its LUMO is a state of its box. The dipole is the whole cell's, and is positive where its positive end is on top.", "in_order": [{"state": "the surface before the step", "is": "a minimum", "lengths_Å": {"O98–H102": 0.97}, "stiff_vibrations_per_cm": [3729], "bonded_neighbours_Å": {"O98": "H102 0.97, Si74 1.63", "H102": "O98 0.97"}, "bader_charges_e": {"O98": -1.46, "H102": 0.62}, "gap_eV": {"r²SCAN+rVV10": 6.72, "HSE06-D3(BJ)": 7.77}, "band_edges_from_the_vacuum_eV": {"r²SCAN+rVV10": {"highest_filled": -8.31, "lowest_empty": -1.59}, "HSE06-D3(BJ)": {"highest_filled": -9.17, "lowest_empty": -1.4}}, "dipole_e_Å": -0.08}, {"state": "the arriving gas", "is": "a molecule of MoOCl₄", "lengths_Å": {"Mo113–Cl115": 2.29}, "bonded_neighbours_Å": {"Mo113": "O114 1.65, Cl118 2.29, Cl115 2.29, Cl117 2.29, Cl116 2.29", "Cl115": "Mo113 2.29"}, "bader_charges_e": {"Mo113": 2.39, "Cl115": -0.44}, "homo_lumo_gap_eV": {"r²SCAN+rVV10": 1.66, "HSE06-D3(BJ)": 2.49}}, {"state": "the adsorbed complex", "is": "a minimum off the path, the lowest that was found with the gas whole, which may lie at another site", "energy_eV": -0.94, "lengths_Å": {"Mo113–Cl115": 2.29, "Mo113–O98": 2.47, "Mo113–H102": 2.83}, "stiff_vibrations_per_cm": [3512], "bonded_neighbours_Å": {"O98": "H102 0.98, Si74 1.66, Mo113 2.47", "H102": "O98 0.98", "Mo113": "O114 1.65, O98 2.47, Cl115 2.29, Cl116 2.30, Cl117 2.30, Cl118 2.34", "Cl115": "Mo113 2.29"}, "bader_charges_e": {"O98": -1.47, "H102": 0.64, "Mo113": 2.44, "Cl115": -0.43, "sum over the atoms from the gas": -0.01}, "gap_eV": {"r²SCAN+rVV10": 1.77, "HSE06-D3(BJ)": 2.59}, "dipole_e_Å": -0.3}, {"state": "the path's start", "is": "a minimum", "energy_eV": -0.64, "lengths_Å": {"H102–Cl115": 2.27, "Mo113–O98": 2.23, "O98–H102": 0.97, "Mo113–Cl115": 2.57}}, {"state": "the saddle", "is": "a saddle", "energy_eV": -0.33, "lengths_Å": {"H102–Cl115": 1.54, "Mo113–O98": 2.03, "O98–H102": 1.21, "Mo113–Cl115": 3.35}, "angles_deg": {"O98–H102–Cl115": 161, "Mo113–Cl115–H102": 46, "H102–O98–Mo113": 99, "Cl115–Mo113–O98": 54}, "imaginary_wavenumber_per_cm": 375, "bonded_neighbours_Å": {"O98": "H102 1.21, Si74 1.67, Mo113 2.03", "H102": "O98 1.21, Cl115 1.54", "Mo113": "O114 1.65, O98 2.03, Cl118 2.25, Cl117 2.27, Cl116 2.28", "Cl115": "H102 1.54"}, "bader_charges_e": {"O98": -1.39, "H102": 0.54, "Mo113": 2.47, "Cl115": -0.61}, "gap_eV": {"r²SCAN+rVV10": 1.67, "HSE06-D3(BJ)": 2.7}, "dipole_e_Å": -0.05}, {"state": "the path's end", "is": "a minimum", "energy_eV": -0.79, "lengths_Å": {"H102–Cl115": 1.35, "Mo113–O98": 1.88, "O98–H102": 3.03, "Mo113–Cl115": 3.11}, "stiff_vibrations_per_cm": [2015], "bonded_neighbours_Å": {"O98": "Si74 1.64, Mo113 1.88", "H102": "Cl115 1.35", "Mo113": "O114 1.65, O98 1.88, Cl118 2.29, Cl117 2.30, Cl116 2.35", "Cl115": "H102 1.35"}, "bader_charges_e": {"O98": -1.33, "H102": 0.45, "Mo113": 2.54, "Cl115": -0.47}, "gap_eV": {"r²SCAN+rVV10": 2.05, "HSE06-D3(BJ)": 2.92}, "dipole_e_Å": -0.35}, {"state": "the surface after the step", "is": "a minimum", "lengths_Å": {"Mo113–O98": 1.87}, "bonded_neighbours_Å": {"O98": "Si74 1.65, Mo113 1.87", "Mo113": "O114 1.65, O98 1.87, Cl118 2.29, Cl117 2.31, Cl116 2.32"}, "bader_charges_e": {"O98": -1.3, "Mo113": 2.52}, "gap_eV": {"r²SCAN+rVV10": 1.99, "HSE06-D3(BJ)": 2.87}, "band_edges_from_the_vacuum_eV": {"r²SCAN+rVV10": {"highest_filled": -7.97, "lowest_empty": -5.98}, "HSE06-D3(BJ)": {"highest_filled": -8.59, "lowest_empty": -5.72}}, "dipole_e_Å": -0.15}, {"state": "the leaving gas", "is": "a molecule of HCl", "lengths_Å": {"H102–Cl115": 1.28}, "stiff_vibrations_per_cm": [2969], "bonded_neighbours_Å": {"H102": "Cl115 1.28", "Cl115": "H102 1.28"}, "bader_charges_e": {"H102": 0.29, "Cl115": -0.29}, "homo_lumo_gap_eV": {"r²SCAN+rVV10": 7.77, "HSE06-D3(BJ)": 8.29}}]}, "structures": {"about": "Positions in Å of the reacting groups and the atoms that hold them, with the vacuum along +z. The slab is periodic in its plane, so two bonded atoms may be printed a cell apart. The minima and saddles are r²SCAN+rVV10's.", "the path's start": "Si74 1.20 10.56 12.26; O98 1.35 11.23 13.79; H102 2.04 11.91 13.92; Mo113 0.84 10.58 15.86; O114 -0.09 9.46 15.06; Cl115 2.49 12.54 16.06; Cl116 2.78 9.37 15.74; Cl117 -0.69 12.27 15.79; Cl118 0.52 10.15 18.03", "the saddle": "Si74 1.19 10.52 12.34; O98 1.15 10.97 13.95; H102 1.83 11.78 14.55; Mo113 0.35 9.98 15.54; O114 -0.56 8.84 14.77; Cl115 2.45 12.57 15.71; Cl116 2.39 8.99 15.64; Cl117 -1.04 11.77 15.63; Cl118 0.03 9.58 17.73", "the path's end": "Si74 1.22 10.52 12.34; O98 1.30 11.03 13.90; H102 3.76 12.21 15.21; Mo113 0.77 10.46 15.60; O114 -0.27 9.22 15.27; Cl115 2.83 12.74 16.03; Cl116 2.78 9.25 15.70; Cl117 -0.68 12.23 15.73; Cl118 0.85 10.46 17.89"}, "run_times": ["search for the step's paths with the learned potential PET-MAD and D3(BJ) (118 atoms): 5,126 s on 16 vCPUs (AMD EPYC).", "first guesses at the step's saddles with the learned potential PET-MAD and D3(BJ) (118 atoms): 315 s on 16 vCPUs (AMD EPYC).", "searches for saddles and their ends with a learned potential, and not DFT, 3 runs (118 atoms): 39 to 247 s each on one shared H100.", "turning groups about their bonds, with no energies: 2 s on 4 vCPUs (Intel Xeon).", "relaxations with a learned potential, and not DFT, 2 runs (116 to 118 atoms): 19 to 45 s each on one shared H100.", "checks of the proposed structures with the learned potential PET-MAD and D3(BJ), 2 runs (118 atoms): 42 to 541 s each on 8 vCPUs (AMD EPYC).", "r²SCAN+rVV10 relaxation in our DFT code, with the learned potential PET-MAD choosing the steps, 10 runs (112 to 118 atoms): 32 to 115 s each on 16 vCPUs (AMD EPYC).", "r²SCAN+rVV10 single point in our DFT code, with a search for lower electronic states, 13 runs (112 to 118 atoms): 43 to 170 s each on 16 vCPUs (AMD EPYC, Intel Xeon).", "r²SCAN+rVV10 relaxation of a molecule in our DFT code, with the learned potential PET-MAD choosing the steps, 2 runs (2 to 6 atoms): 30 to 42 s each on 8 vCPUs (AMD EPYC, Intel Xeon).", "r²SCAN+rVV10 single point of a molecule in our DFT code, with a search for lower electronic states, 2 runs (2 to 6 atoms): 27 to 60 s each on 8 vCPUs (AMD EPYC).", "r²SCAN+rVV10 search for saddles and their ends in our DFT code, with the learned potential PET-MAD choosing the steps (118 atoms): 2,251 s on 16 vCPUs (AMD EPYC).", "search for the lowest product with the learned potential PET-MAD and D3(BJ) (118 atoms): 896 s on 16 vCPUs (AMD EPYC).", "rev-vdW-DF2 single point in our DFT code, with a search for lower electronic states, 2 runs (112 to 116 atoms): 30 to 44 s each on 16 vCPUs (AMD EPYC).", "RPBE single point in our DFT code, with a search for lower electronic states, 2 runs (112 to 116 atoms): 18 to 46 s each on 16 vCPUs (AMD EPYC).", "HSE06-D3(BJ) single point in our DFT code, with a search for lower electronic states, 2 runs (112 to 116 atoms): 16 s each on one H200.", "ωB97M-V single point in our DFT code, with a search for lower electronic states, 2 runs (112 to 116 atoms): 26 to 29 s each on one H200.", "rev-vdW-DF2 single point of a molecule in our DFT code, with a search for lower electronic states, 2 runs (2 to 6 atoms): 22 to 39 s each on 8 vCPUs (AMD EPYC).", "RPBE single point of a molecule in our DFT code, with a search for lower electronic states, 2 runs (2 to 6 atoms): 12 to 21 s each on 8 vCPUs (AMD EPYC).", "HSE06-D3(BJ) single point of a molecule in our DFT code, with a search for lower electronic states, 2 runs (2 to 6 atoms): 19 to 33 s each on 8 vCPUs (AMD EPYC).", "ωB97M-V single point of a molecule in our DFT code, with a search for lower electronic states, 2 runs (2 to 6 atoms): 51 to 91 s each on 8 vCPUs (AMD EPYC).", "rev-vdW-DF2 single points on 4 structures in our DFT code, with a search for lower electronic states (118 atoms): 237 s on 16 vCPUs (AMD EPYC).", "RPBE single points on 4 structures in our DFT code, with a search for lower electronic states (118 atoms): 161 s on 16 vCPUs (AMD EPYC).", "HSE06-D3(BJ) single points on 4 structures in our DFT code, with a search for lower electronic states (118 atoms): 53 s on one H200.", "ωB97M-V single points on 4 structures in our DFT code, with a search for lower electronic states (118 atoms): 120 s on one H200.", "r²SCAN+rVV10 force constants by finite differences in our DFT code, 5 runs (112 to 118 atoms): 118 to 581 s each on 16 vCPUs (AMD EPYC).", "r²SCAN+rVV10 force constants by finite differences in our DFT code, 2 runs (2 to 6 atoms): 52 to 194 s each on 8 vCPUs (AMD EPYC).", "single points of a molecule or a capped cluster in HSE06-D3(BJ), ωB97M-V, r²SCAN+rVV10, in a triple-zeta basis, in our DFT code, 7 runs (2 to 12 atoms): 4 to 20 s each on 8 vCPUs (AMD EPYC).", "CCSD(T) of a molecule or a capped cluster in a triple-zeta basis, with MP2 in a quadruple-zeta one, in our DFT code, 2 runs (2 to 6 atoms): 4 to 5 s each on 8 vCPUs (AMD EPYC).", "CCSD(T) of a molecule or a capped cluster in a triple-zeta basis, with MP2 in a quadruple-zeta one, in our DFT code, 5 runs (6 to 12 atoms): 39 to 121 s each on 16 vCPUs (AMD EPYC, Intel Xeon)."]}